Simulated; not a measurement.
{"formula": "NaH2SI", "space_group": "Pmma", "property": "Bader charges", "method": {"name": "r²SCAN+rVV10, with Bader's analysis of the density", "program": "our DFT code", "known_error": "In our tests on over 100 crystals, our DFT code's and VASP's mean charges of an element differed by 0.01 e in the median, and by about 0.3 e at most, in perchlorates, where our DFT code's match a calculation with all the electrons."}, "notes": ["A Bader charge is not an oxidation state: in a salt it's usually smaller, and in an alloy it also counts how the atoms share the space.", "Our own script averages the atoms' charges, and gives any maximum of the density on a bond between two like atoms of a non-metal or metalloid to those atoms.", "The values leave out spin–orbit coupling.", "The remaining notes are on the crystal's structure and ground state.", "The gap in r²SCAN+rVV10 is typically 20 to 30% too narrow, by our tests.", "With spin–orbit coupling a gap in r²SCAN+rVV10 is usually too narrow, so it needn't be nearer the real one than the gap without."], "values": {"mean_charges_e": {"Na": 0.87, "H": 0.05, "S": -0.18, "I": -0.79}, "mean_basin_volumes_Å3": {"Na": 10.0, "H": 6.8, "S": 34.6, "I": 56.4}}, "structure": {"cell": {"a": 7.875, "b": 4.485, "c": 6.617}, "sites": [["Na", "2a", 0, 0, 0], ["H", "4k", 0.25, 0.2172, 0.4635], ["S", "2e", 0.25, 0, 0.3215], ["I", "2f", 0.25, 0.5, 0.8337]], "relaxed_in": "r²SCAN+rVV10", "starting_structure": "a calculated one, made by putting other elements into a structure from the Materials Project or the Crystallography Open Database and relaxing it with the learned potential PET-OMat"}, "ground_state": {"method": "r²SCAN+rVV10", "program": "our DFT code", "energy_above_hull_meV_per_atom": 26, "magnetic_order": "none"}, "run_times": {"this_property": ["Our DFT code, r²SCAN+rVV10 single point with Bader charges (10 atoms, 168 k-points): 23 s on 4 vCPUs (Intel Xeon)."]}}